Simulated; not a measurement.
{"material": "Hf0.5Zr0.5O2 with Y on 12.5% of the cation sites, Ge on 6.25% of the cation sites and compensating vacancies on 3.12% of the O sites, stress-free", "series": ["Hf0.5Zr0.5O2 with 4 X on cation sites, 2 Ge on cation sites and 2 anion vacancies, in a cell of 32 formula units, stress-free: the element X changes", "Hf0.5Zr0.5O2 with 4 Y on cation sites, 2 X on cation sites and 2 anion vacancies, in a cell of 32 formula units, stress-free: the element X changes", "Hf0.5Zr0.5O2 with 2n Y on cation sites, n Ge on cation sites and n anion vacancies, in a cell of 32 formula units, stress-free: the number n changes", "Fluorite oxides with 4 Y on cation sites, 2 Ge on cation sites and 2 anion vacancies, in a cell of 32 formula units, stress-free: the host changes"], "method": "Plane-wave PAW DFT in our DFT code, with static nuclei, in a neutral periodic cell of 32 formula units, Hf13Zr13Y4Ge2O62. Structures were searched with the learned potential PET-MAD, which also proposed the steps, and relaxed on r²SCAN+rVV10's forces at the k-point (¼, ¼, ¼). Values in r²SCAN, PBEsol and LDA are each relaxed again in that functional, on its own lattice, and HSE06's are single points on the r²SCAN+rVV10 structures. Energies, gaps and charges are taken on four k-points that include Γ, after a search for lower electronic states, which also tries spin in the main method, and in the others if the gap is narrow. A gap is between the last filled and the first empty level there, a defect's included. The smooth cutoff is centred at 570 eV, or 510 eV in HSE06. The cell's edges are free and its angles held, but for the monoclinic phase's own. The polar phase's long axis is a, its polar and spacer layers alternate along b, and its polar axis is c. Space groups are those of the pure oxides. Each phase was tested for a plateau by relaxing its atoms further, towards 0.001 eV/Å, and then its cell if they moved, and any fall of over 0.5 meV per formula unit was kept. The cations are in one fixed quasi-random arrangement. Coordinations are Hoppe's effective ones, with their weighted bond lengths. PET-MAD tried each compensating vacancy or guest anion on each site in turn, separately in each stress-free phase. With several such vacancies that reaches only a few of their arrangements, so a phase's lowest one may lie several to tens of meV per formula unit under the one that is given. The search for the tetragonal phase leans against forms in which Hf and Zr lose their eighth bond, and of two searches for a sevenfold phase, one that keeps it whole is preferred to one that half collapses. Two cells' levels are lined up by the mean electrostatic potential at their O atoms. There is no vibrational, surface or interface energy.", "known_errors": ["The checks against measurements give mean differences, for r²SCAN+rVV10 unless another method is named. Our marks were set beforehand. A value's is in brackets, and changes between compositions or stresses have to be within 50% of their size, with 80% going the right way.", "The polar phase's lattice constants, against measured ones of HfO2 with Ce, Y or Zr and of ZrO2: 0.6% off on 16 values (mark 1%). This met our marks.", "The HSE06 gap, against a film of Hf0.5Zr0.5O2: 6% too high on 1 value (mark 10%). This met our marks.", "The tetragonal phase's energy over the monoclinic's at 0 K, against the heats of that change in hot HfO2 and ZrO2: 28% too high on 2 values (mark 30%); the change is 98% off. This missed our marks.", "Whether the dopants with which one lab found a high remanent polarisation (Y, La, Sr, Ba, Nd, Sm and Er) favour polar over monoclinic HfO2, at 6.25%, more than those with a low one (Al, Ga, In, Mg, Co and Ni): 42 of 42 pairs go the right way. This met our marks. The order within either group wasn't tested.", "Which way HfO2's phases move with more Y, Sr, Ba, Mg or Ce, against experiment: 5 of 6 go the right way. This met our marks. The wrong one is Mg's.", "Other dopants weren't checked, nor the effects of vacancies or strain.", "VASP's r²SCAN+rVV10 differs by 6% on 23 energies (of 36 meV per formula unit on average).", "In undoped crystals, on 33 energies (of 47 meV per formula unit on average), the differences from the RPA are 6% for r²SCAN+rVV10, 33% for r²SCAN, 13% for PBEsol, 35% for LDA and 50% for HSE06.", "A doped cell's stress-free phases are searched twice, the second time harder. So a lower form may remain.", "Another quasi-random arrangement of the dopants changed 84 energies between phases by 24% on average, and 28 meV per formula unit at most."], "energy_over_the_polar_phase_meV_per_formula_unit": {"monoclinic (P2₁/c)": {"r²SCAN+rVV10": -11.9, "r²SCAN": -25.0, "PBEsol": -29.4, "LDA": -18.1, "HSE06": -32.5, "methods_agree_on_the_sign": "yes"}, "antipolar orthorhombic (Pbca)": {"r²SCAN+rVV10": 0.5, "r²SCAN": 5.5, "PBEsol": 3.8, "LDA": 3.5, "HSE06": 11.9, "methods_agree_on_the_sign": "too close to tell"}, "tetragonal (P4₂/nmc)": {"r²SCAN+rVV10": -40.1, "r²SCAN": -33.0, "PBEsol": -36.8, "LDA": -52.7, "HSE06": -34.1, "methods_agree_on_the_sign": "yes"}}, "lowest_of_these": {"r²SCAN+rVV10": "tetragonal", "r²SCAN": "tetragonal", "PBEsol": "tetragonal", "LDA": "tetragonal", "HSE06": "tetragonal or monoclinic (within 2 meV)"}, "r²SCAN+rVV10_over_the_polar_phase_in_two_other_quasi_random_arrangements_searched_once_meV_per_formula_unit": [{"monoclinic": -29.4, "antipolar": 6.4, "tetragonal": -60.1}, {"monoclinic": -13.5, "antipolar": -10.7, "tetragonal": -83.0}], "changes": {"from": "Hf0.5Zr0.5O2, stress-free", "the monoclinic (P2₁/c) phase's energy over the polar phase's, in meV per formula unit": {"r²SCAN+rVV10": 27.0, "r²SCAN": 30.7, "PBEsol": 27.0, "LDA": 26.1, "HSE06": 33.1, "methods_agree_on_the_sign": "yes"}, "the antipolar orthorhombic (Pbca) phase's energy over the polar phase's, in meV per formula unit": {"r²SCAN+rVV10": 17.3, "r²SCAN": 18.5, "PBEsol": 17.8, "LDA": 19.4, "HSE06": 22.4, "methods_agree_on_the_sign": "yes"}, "the tetragonal (P4₂/nmc) phase's energy over the polar phase's, in meV per formula unit": {"r²SCAN+rVV10": -94.0, "r²SCAN": -89.4, "PBEsol": -87.3, "LDA": -91.9, "HSE06": -88.3, "methods_agree_on_the_sign": "yes"}, "the polar phase's gap, in eV": {"r²SCAN+rVV10": -0.35, "r²SCAN": -0.31, "PBEsol": -0.36, "LDA": -0.36, "HSE06": -0.37, "methods_agree_on_the_sign": "yes"}, "the polar phase's last filled and first empty levels, in eV": {"HSE06": [0.06, -0.31]}}, "phases": {"polar orthorhombic (Pca2₁)": {"search": "PET-MAD relaxed 283 starts, of which 139 kept this phase, and r²SCAN+rVV10 refined 18.", "r²SCAN+rVV10": {"a_b_c_A": [5.245, 5.084, 5.109], "volume_per_cation_site_A3": 34.06, "by_element": {"Y": {"coordination": 6.8, "bond_A": 2.283, "bader_charge_e": 2.26}, "Hf": {"coordination": 6.4, "bond_A": 2.119, "bader_charge_e": 2.72}, "Zr": {"coordination": 6.4, "bond_A": 2.138, "bader_charge_e": 2.68}, "Ge": {"coordination": 4.4, "bond_A": 1.825, "bader_charge_e": 2.48}, "O": {"coordination": 3.1, "bond_A": 2.104, "bader_charge_e": -1.36}}, "mean_anion_shifts_from_fluorite_A": {"tetragonal_along_a": 0.303, "polar_along_c": 0.237, "antipolar_along_c": 0.229}, "rms_shift_from_the_pure_phase_A": 0.23}, "r²SCAN": {"a_b_c_A": [5.263, 5.095, 5.125]}, "PBEsol": {"a_b_c_A": [5.236, 5.078, 5.102]}, "LDA": {"a_b_c_A": [5.186, 5.039, 5.058]}, "gap_eV": {"r²SCAN+rVV10": 4.23, "r²SCAN": 4.27, "PBEsol": 3.67, "LDA": 3.69, "HSE06": 5.35}, "lowest_sites_found": [{"what": "anion vacancy", "bonded_sites": ["Ge", "Hf", "Hf"], "nearest_dopant_A": 2.2, "nearest_vacancy_A": 3.0}, {"what": "anion vacancy", "bonded_sites": ["Ge", "Ge", "Zr"], "nearest_dopant_A": 2.0, "nearest_vacancy_A": 3.0}]}, "monoclinic (P2₁/c)": {"search": "PET-MAD relaxed 187 starts, of which 175 kept this phase, and r²SCAN+rVV10 refined 8.", "r²SCAN+rVV10": {"a_b_c_A": [5.274, 5.16, 5.201], "angles_deg": [90.0, 90.0, 99.0], "volume_per_cation_site_A3": 34.95, "by_element": {"Y": {"coordination": 6.3, "bond_A": 2.252, "bader_charge_e": 2.25}, "Hf": {"coordination": 6.5, "bond_A": 2.117, "bader_charge_e": 2.71}, "Zr": {"coordination": 6.6, "bond_A": 2.14, "bader_charge_e": 2.68}, "Ge": {"coordination": 5.3, "bond_A": 1.893, "bader_charge_e": 2.5}, "O": {"coordination": 3.2, "bond_A": 2.114, "bader_charge_e": -1.35}}}, "r²SCAN": {"a_b_c_A": [5.33, 5.188, 5.189], "angles_deg": [90.0, 90.0, 99.3]}, "PBEsol": {"a_b_c_A": [5.286, 5.164, 5.19], "angles_deg": [90.0, 90.0, 99.4]}, "LDA": {"a_b_c_A": [5.222, 5.116, 5.157], "angles_deg": [90.0, 90.0, 99.2]}, "gap_eV": {"r²SCAN+rVV10": 4.07, "r²SCAN": 4.06, "PBEsol": 3.44, "LDA": 3.5, "HSE06": 5.17}, "last_filled_and_first_empty_levels'_shifts_from_the_polar_phase_eV": {"HSE06": [0.08, -0.1]}, "lowest_sites_found": [{"what": "anion vacancy", "bonded_sites": ["Ge", "Hf", "Y"], "nearest_dopant_A": 2.1, "nearest_vacancy_A": 2.6}, {"what": "anion vacancy", "bonded_sites": ["Ge", "Hf", "Y"], "nearest_dopant_A": 2.1, "nearest_vacancy_A": 2.6}]}, "antipolar orthorhombic (Pbca)": {"search": "PET-MAD relaxed 235 starts, of which 198 kept this phase, and r²SCAN+rVV10 refined 13.", "r²SCAN+rVV10": {"a_b_c_A": [5.239, 5.042, 5.107], "volume_per_cation_site_A3": 33.73, "by_element": {"Y": {"coordination": 6.8, "bond_A": 2.276, "bader_charge_e": 2.25}, "Hf": {"coordination": 6.6, "bond_A": 2.128, "bader_charge_e": 2.72}, "Zr": {"coordination": 6.3, "bond_A": 2.133, "bader_charge_e": 2.68}, "Ge": {"coordination": 4.9, "bond_A": 1.861, "bader_charge_e": 2.48}, "O": {"coordination": 3.2, "bond_A": 2.109, "bader_charge_e": -1.36}}}, "r²SCAN": {"a_b_c_A": [5.249, 5.058, 5.123]}, "PBEsol": {"a_b_c_A": [5.232, 5.039, 5.101]}, "LDA": {"a_b_c_A": [5.191, 4.999, 5.056]}, "gap_eV": {"r²SCAN+rVV10": 4.16, "r²SCAN": 4.2, "PBEsol": 3.59, "LDA": 3.59, "HSE06": 5.27}, "last_filled_and_first_empty_levels'_shifts_from_the_polar_phase_eV": {"HSE06": [-0.07, -0.15]}, "lowest_sites_found": [{"what": "anion vacancy", "bonded_sites": ["Ge", "Hf", "Zr", "Zr"], "nearest_dopant_A": 2.2, "nearest_vacancy_A": 3.1}, {"what": "anion vacancy", "bonded_sites": ["Ge", "Ge", "Zr"], "nearest_dopant_A": 2.0, "nearest_vacancy_A": 3.1}]}, "tetragonal (P4₂/nmc)": {"search": "PET-MAD relaxed 171 starts, of which 170 kept this phase, and r²SCAN+rVV10 refined 16.", "r²SCAN+rVV10": {"a_b_c_A": [5.117, 5.148, 5.085], "volume_per_cation_site_A3": 33.49, "by_element": {"Y": {"coordination": 7.3, "bond_A": 2.307, "bader_charge_e": 2.26}, "Hf": {"coordination": 6.8, "bond_A": 2.141, "bader_charge_e": 2.73}, "Zr": {"coordination": 6.5, "bond_A": 2.145, "bader_charge_e": 2.69}, "Ge": {"coordination": 4.0, "bond_A": 1.789, "bader_charge_e": 2.49}, "O": {"coordination": 3.2, "bond_A": 2.114, "bader_charge_e": -1.36}}, "rms_shift_from_the_pure_phase_A": 0.26, "share_of_Hf_and_Zr_with_eight_bonds_of_those_that_vacancies_allow": 0.77}, "r²SCAN": {"a_b_c_A": [5.123, 5.178, 5.101]}, "PBEsol": {"a_b_c_A": [5.109, 5.136, 5.077]}, "LDA": {"a_b_c_A": [5.069, 5.084, 5.035]}, "gap_eV": {"r²SCAN+rVV10": 4.35, "r²SCAN": 4.35, "PBEsol": 3.87, "LDA": 3.91, "HSE06": 5.52}, "last_filled_and_first_empty_levels'_shifts_from_the_polar_phase_eV": {"HSE06": [0.04, 0.21]}, "lowest_sites_found": [{"what": "anion vacancy", "bonded_sites": ["Hf", "Hf", "Hf", "Y"], "nearest_dopant_A": 2.1, "nearest_vacancy_A": 5.7}, {"what": "anion vacancy", "bonded_sites": ["Hf", "Zr", "Zr", "Zr"], "nearest_dopant_A": 4.2, "nearest_vacancy_A": 5.7}]}, "non-polar orthorhombic (Pbcn)": {"search": "PET-MAD relaxed 387 starts, of which 0 kept this phase, and r²SCAN+rVV10 refined 2.", "not_found": "In r²SCAN+rVV10 it relaxed to a structure nearer to the polar phase. It ended 0.21 Å rms from the pure polar phase, with 0 atoms over 0.7 Å from its sites, and 22% of the way to the tetragonal phase. That end lies at +28.4 meV per formula unit from the polar phase."}}, "r²SCAN+rVV10_structure_of_the_polar_phase": {"cell_A": [[10.49, 0.0, 0.0], [0.0, 10.167, 0.0], [0.0, 0.0, 10.218]], "fractional_positions": {"Y": "0.0119 0.0042 0.0018; 0.5061 0.4954 0.5004; 0.4894 0.7430 0.7508; 0.7380 0.5035 0.2484", "Hf": "0.0154 0.0055 0.5000; 0.9897 0.2392 0.7404; 0.9971 0.5173 0.5098; 0.9792 0.7449 0.2553; 0.2767 0.2174 0.5064; 0.2649 0.7399 0.5035; 0.4854 0.2420 0.7571; 0.5154 0.5052 0.9978; 0.4859 0.7379 0.2480; 0.7322 0.0123 0.7454; 0.7788 0.2425 0.9967; 0.7693 0.2425 0.4984; 0.7611 0.7400 0.9982", "Zr": "0.0000 0.2432 0.2498; 0.0019 0.5083 0.9938; 0.9803 0.7489 0.7524; 0.2355 0.0011 0.2561; 0.2354 0.0039 0.7551; 0.2572 0.2445 0.9968; 0.2345 0.5107 0.7444; 0.2670 0.7394 0.9952; 0.5205 0.0111 0.0047; 0.5169 0.0005 0.4968; 0.7385 0.0125 0.2450; 0.7347 0.5042 0.7512; 0.7546 0.7439 0.5006", "Ge": "0.2315 0.5476 0.2413; 0.4949 0.2473 0.2587", "O": "0.1450 0.1414 0.1299; 0.1235 0.1464 0.3831; 0.1380 0.1362 0.6260; 0.1215 0.1536 0.8721; 0.1708 0.3886 0.2069; 0.0841 0.3976 0.6500; 0.1744 0.4081 0.9268; 0.1319 0.6440 0.1300; 0.1126 0.6147 0.3723; 0.1255 0.6450 0.6219; 0.1128 0.6394 0.8729; 0.0689 0.9066 0.1932; 0.1746 0.8988 0.4280; 0.0626 0.9121 0.6777; 0.1809 0.8981 0.9189; 0.3964 0.1532 0.1472; 0.3606 0.0768 0.3940; 0.3881 0.1097 0.6333; 0.3650 0.1031 0.8885; 0.4017 0.3271 0.3858; 0.3300 0.3488 0.6543; 0.4221 0.3437 0.9245; 0.3737 0.5900 0.1280; 0.3468 0.6053 0.3623; 0.3682 0.6064 0.6231; 0.3650 0.6008 0.8786; 0.3185 0.8402 0.1779; 0.4350 0.8272 0.4310; 0.3129 0.8492 0.6677; 0.4298 0.8427 0.9435; 0.6523 0.1368 0.1114; 0.6027 0.1486 0.3565; 0.6384 0.1497 0.6149; 0.6158 0.1437 0.8689; 0.5571 0.3859 0.1751; 0.6794 0.3930 0.4243; 0.5749 0.4006 0.6937; 0.6811 0.4039 0.9385; 0.6208 0.6430 0.1212; 0.6126 0.6495 0.3731; 0.6390 0.6338 0.6247; 0.6224 0.6342 0.8796; 0.5651 0.9113 0.1821; 0.6848 0.9191 0.4251; 0.5714 0.9204 0.6709; 0.6770 0.9078 0.9225; 0.8881 0.1207 0.1314; 0.8713 0.1157 0.3728; 0.8871 0.1066 0.6222; 0.8639 0.1151 0.8674; 0.8818 0.3679 0.1379; 0.9454 0.3548 0.4088; 0.8334 0.3509 0.6547; 0.9304 0.3521 0.8947; 0.8886 0.6221 0.1221; 0.8635 0.6156 0.3828; 0.8802 0.6117 0.6318; 0.8639 0.6019 0.8785; 0.8177 0.8469 0.1728; 0.9281 0.8447 0.4285; 0.8134 0.8452 0.6762; 0.9207 0.8332 0.9218"}}, "run_times": ["one phase's search with PET-MAD, and its r²SCAN+rVV10 relaxations in our DFT code, 20 runs (94 atoms): 692 to 5,795 s each on 8 vCPUs (AMD EPYC, AMD EPYC 9755, Intel Xeon).", "tighter r²SCAN+rVV10 relaxations of the phases in our DFT code, 12 runs (94 atoms): 71 to 200 s each on 8 vCPUs (AMD EPYC, AMD EPYC 9755, Intel Xeon).", "r²SCAN+rVV10 single points in our DFT code, with a search for lower electronic states and Bader charges (94 atoms): 1,176 s on 8 vCPUs (Intel Xeon).", "the phases, bands and saddle relaxed again in r²SCAN, in our DFT code, with steps from PET-MAD (94 atoms): 516 s on 8 vCPUs (Intel Xeon).", "tighter r²SCAN relaxations of the phases in our DFT code (94 atoms): 736 s on 8 vCPUs (Intel Xeon).", "r²SCAN single points in our DFT code, with a search for lower electronic states (94 atoms): 688 s on 8 vCPUs (Intel Xeon).", "the phases, bands and saddle relaxed again in PBEsol, in our DFT code, with steps from PET-MAD (94 atoms): 182 s on 8 vCPUs (Intel Xeon).", "tighter PBEsol relaxations of the phases in our DFT code (94 atoms): 546 s on 8 vCPUs (Intel Xeon).", "PBEsol single points in our DFT code, with a search for lower electronic states (94 atoms): 140 s on 8 vCPUs (Intel Xeon).", "the phases, bands and saddle relaxed again in LDA, in our DFT code, with steps from PET-MAD (94 atoms): 171 s on 8 vCPUs (Intel Xeon).", "tighter LDA relaxations of the phases in our DFT code (94 atoms): 270 s on 8 vCPUs (Intel Xeon).", "LDA single points in our DFT code, with a search for lower electronic states (94 atoms): 91 s on 8 vCPUs (Intel Xeon).", "HSE06 single points in our DFT code, with a search for lower electronic states (94 atoms): 4,090 s on 16 vCPUs (Intel Xeon).", "r²SCAN+rVV10 single points in our DFT code, with a search for lower electronic states, 2 runs (94 atoms): 201 to 372 s each on 8 vCPUs (Intel Xeon)."]}